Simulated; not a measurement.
{"formula": "K3LiU3S8", "space_group": "R-3m", "property": "effective masses", "method": {"name": "r²SCAN+rVV10 without spin–orbit coupling or phonons, as the bare bands' conductivity masses, averaged over each edge's carriers at 300 K", "program": "The DFT code and BoltzTraP2 26.3.1"}, "notes": ["A carrier's mass is the harmonic mean over directions.", "The distance to the next band is the least at one k-point, among the states within 0.1 eV of the edge.", "A density-of-states mass is that of one band with both spins which would hold as many carriers.", "Spin–orbit coupling splits a degenerate valence top, and can make the holes' density-of-states mass lighter.", "The moments are held in their order, which a real crystal may have lost at 300 K. Another order, even of nearly the same energy, can halve or double a heavy mass.", "Values are capped at 50 mₑ. A heavier mass is only rough, and the interpolation's noise can make it far too light.", "In reality an actinide's 5f bands are much changed by spin–orbit coupling and by correlation, which are left out, so the figures for any edge that is made of them are only a rough guide.", "Coordinates of k are in the reciprocal axes of the conventional cell.", "The remaining notes are on the crystal's structure and ground state.", "A partly filled 5f shell has several states in r²SCAN, and a calculation can end in one that is up to 0.1 eV per atom above the lowest, with another gap and another ranking of the magnetic orders.", "The ground state's moments on uranium are the spins alone, without the orbital moments that spin–orbit coupling brings. The real moments on uranium, and their order, may be quite different, or they may vanish.", "r²SCAN puts the filled 5f levels of uranium too high and the empty ones too low, so the real gap may be much wider than r²SCAN's.", "r²SCAN+rVV10 can choose the wrong magnetic order, or give one to a crystal that really has none."], "caution": "Some of these results are doubtful; see the notes after them.", "structure": {"cell": {"a": 8.027, "c": 21.756}, "sites": [["K", "9d", 0.5, 0, 0.5], ["Li", "3a", 0, 0, 0], ["U", "9e", 0.5, 0, 0], ["S", "6c", 0, 0, 0.2642], ["S", "18h", 0.1609, 0.8391, 0.6013]], "relaxed_in": "r²SCAN+rVV10", "starting_structure": "a calculated one from the Alexandria database"}, "values": {"electron_mass_mₑ": 4.7, "electron_masses_by_direction_mₑ": {"in the ab plane": 3.1, "along c": "over 50"}, "electron_density_of_states_mass_mₑ": 6.9, "effective_density_of_conduction_states_at_300_K_per_cm3": 4.5e+20, "conduction_bottom_at": "near k = (0.32, 0.32, 0)", "distance_to_the_next_conduction_band_of_its_spin_eV": 0.01, "distance_to_the_conduction_bottom_of_the_other_spin_eV": 0.89, "hole_mass_mₑ": 7.3, "hole_masses_by_direction_mₑ": {"in the ab plane": 4.9, "along c": "over 50"}, "hole_density_of_states_mass_mₑ": 8.1, "effective_density_of_valence_states_at_300_K_per_cm3": 5.7e+20, "valence_top_at": "Γ", "distance_to_the_next_valence_band_of_its_spin_eV": 0.0, "distance_to_the_valence_top_of_the_other_spin_eV": 1.39}, "ground_state": {"method": "r²SCAN+rVV10", "program": "dft", "energy_above_hull_meV_per_atom": 33, "magnetic_order": "ferromagnetic", "kind_of_order_is_decided_in_this_method": false}, "notes_on_the_results": {"notes": ["Electrons, whose edge lies at a point near k = (0.32, 0.32, 0): 3.13 mₑ in the ab plane and 400 along c, with a harmonic mean of 4.68. Their density-of-states mass, that of one band with both spins which would hold as many carriers as all their valleys do, is 6.86 mₑ. At the edge's own wavevector, the next band of its spin lies 0.15 eV higher. Among the states within 0.1 eV of the edge, that vertical distance falls to about 0.01 eV. The other spin's edge lies about 0.89 eV higher.", "Holes, whose edge lies at Γ: 4.89 mₑ in the ab plane and 220 along c, with a harmonic mean of 7.26. Their density-of-states mass, that of one band with both spins which would hold as many carriers as all their valleys do, is 8.07 mₑ. Two bands of one spin meet at the edge, to within 5 meV. The other spin's edge lies about 1.39 eV lower.", "HSE06 puts the conduction bottom near k = (0.2, 0.2, 0), so the electrons' masses may differ from these.", "The gap of these bands, 0.51 eV, is well under HSE06's, 2.34, so their edges may be other states than the real ones, or have other shapes.", "The remaining notes are on the crystal's structure and ground state.", "The magnetic order is undecided, since the lowest states are too close to rank with confidence."], "on_the_method": {"known_error": "We have no test on magnets or on bands as narrow as its electrons' and holes', whose masses depend strongly on the functional, and whose real carriers often hop as small polarons."}}, "run_times": {"this_property": ["r²SCAN+rVV10 single point with band energies, 6 runs (15 atoms, 100 k-points, spin-polarised): from 12 s (bands at 1 k-point) to 63 s (bands at 137 k-points) on 16 vCPUs (Intel Xeon), summing to 3.8 min.", "BoltzTraP2, band interpolation and Boltzmann transport (15 atoms, 11 bands, 374 irreducible k-points): 5 s on 4 vCPUs (AMD EPYC).", "Together these used 61 vCPU-minutes."]}}